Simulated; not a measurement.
{"formula": "Na2AgRuF8", "space_group": "Cmmm", "property": "refractive index and optical absorption", "method": {"name": "r²SCAN by independent particles, moved to HSE06's gap, without excitons, local fields, phonons or spin–orbit coupling", "program": "dft", "known_error": "We have no test on magnets, and in our tests on 54 other crystals with direct gaps over 1.2 eV, it missed the refractive index measured below the gap by 3% on average."}, "notes": ["The onsets share the error of HSE06's gap. In our one test on a magnet of a 4d or 5d metal HSE06's gap was about 2 eV wider than the measured one, and in 44 magnetic insulators of 3d metals it missed by 0.7 eV on average.", "The remaining notes are on the crystal's structure and ground state.", "r²SCAN can choose the wrong magnetic order, or give one to a crystal that really has none."], "caution": "Some of these results are doubtful; see the notes after them.", "structure": {"cell": {"a": 6.838, "b": 7.078, "c": 7.069}, "sites": [["Na", "4k", 0, 0, 0.2427], ["Ag", "2b", 0.5, 0, 0], ["Ru", "2c", 0.5, 0, 0.5], ["F", "4g", 0.2037, 0, 0], ["F", "4h", 0.2243, 0, 0.5], ["F", "8n", 0, 0.318, 0.2987]], "relaxed_in": "r²SCAN", "starting_structure": "a calculated one from the Alexandria database"}, "values": {"refractive_index_at_long_wavelengths": 2.22, "electronic_permittivity": 4.91, "refractive_index_at_589_nm": 1.54, "refractive_index_at_589_nm_by_polarisation": {"along a": 3.08, "along b": 1.6, "along c": 0.12}, "birefringence_at_long_wavelengths": 1.505, "birefringence_at_589_nm": 2.956, "abbe_number": null, "onset_of_direct_absorption_at_1_per_μm_eV": 1.39, "onset_above_band_gap_eV": 0.0, "onset_of_direct_absorption_at_10_per_μm_eV": 1.39, "direct_absorption_at_589_nm_per_μm": 8.4, "efficiency_of_an_ideal_solar_cell_0.5_μm_thick_by_direct_absorption_percent": 28.2}, "ground_state": {"method": "r²SCAN", "program": "dft", "energy_above_hull_meV_per_atom": 14, "magnetic_order": "antiferromagnetic"}, "notes_on_the_results": {"notes": ["Every transition is moved up by 1.07 eV, which makes the least direct gap 1.39 eV, as in HSE06. That is also its band gap.", "The transition across r²SCAN's least direct gap is weak: its Kane energy 2|p|²/m is 0.35 eV, as a mean over polarisations (0.00 along a, 0.00 along b and 1.0 along c). No transition at that point up to 3.0 eV higher has a mean Kane energy of 1 eV. But absorption is strong just above that gap, so the transition across the least direct gap doesn't describe the edge.", "Some polarisation reaches 1 per μm at 1.39 eV, and each has done so by 3.08 eV. But they don't all reach it at once until 3.29 eV. By axis, it is first reached at 2.07 eV along a, 3.07 eV along b and 1.39 eV along c.", "Up to 8 eV, the mean ε₂, smoothed by 0.1 eV, has 5 peaks, of which the lowest in energy and the most prominent are 17 at 1.5 eV, 1.2 at 2.1 eV, 1.5 at 4.6 eV and 2.1 at 5.8 eV.", "Light of 589 nm lies above the direct gap, so the index there is the real part of a complex one, which we haven't tested and which can change fast with the wavelength. The mean index rises by 0.7798 from 656 to 486 nm, for an Abbe number of 0.8, which doesn't count, since the crystal absorbs at or near those wavelengths.", "Sunlight (AM1.5G) offers 33.3 mA/cm² above the band gap of 1.39 eV, of which a film 500 nm thick on a mirror, with no reflection at its front, absorbs 28.1. With only the radiative loss of a perfect absorber with that gap, a film's efficiency would be 28.2%. That is as uncertain as the absorption near the edge.", "The shift exceeds the gap that it corrects, so the strength of the absorption near the edge is uncertain. Where that absorption is strong, the index is uncertain too, even at long wavelengths. In a magnet one shift for all transitions is crude, and those within an ion's own shell, which colour many such crystals, are missing.", "The order of its spins splits polarisations that the given structure makes alike, so the spread of the onsets is unsure, and the birefringence may owe something to that order.", "The remaining notes are on the crystal's structure and ground state.", "Without a U, the gap in r²SCAN of a compound with moments on an open d shell can be several times too narrow.", "The ground state leaves out spin–orbit coupling, which is strong on Ru, and can change or remove the moments, and with them the order and any gap."]}, "run_times": {"this_property": ["HSE06 single point with band energies (24 atoms, 24 k-points, bands at 4 k-points, spin-polarised): 74 s on 16 vCPUs (Intel Xeon).", "r²SCAN single point with independent-particle optics (24 atoms, 108 k-points, 192 bands, k·p interpolation between the k-points, spin-polarised): 42 s on 16 vCPUs (AMD EPYC).", "r²SCAN single point with independent-particle optics (24 atoms, 108 k-points, 1 k-point for the optics, 38 empty bands, spin-polarised): 50 s on 16 vCPUs (Intel Xeon).", "Together these used 44 vCPU-minutes."]}}